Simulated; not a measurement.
{"series": "TaHCp2* → TaCp2* + H* (Cp is cyclopentadienyl, C5H5), on the clean faces of conductors", "what_changes": "the face", "about": "These values are gathered from the members' own records, and the series may have further members that aren't given here. A pair of members is compared in the methods that have both. The methods disagree on it if two put it in opposite orders, each by more than any stated margin, and it's otherwise too close to tell if one is within that margin. Signs are counted likewise. A percentage is null where the mean size is within the margin. Agreement between methods doesn't show that they're right.", "quantities": [{"quantity": "the reaction's energy, in eV", "methods_and_checks": ["Plane-wave PAW DFT. rev-vdW-DF2 made the structures and vibrations, from starts that learned potentials proposed, and r²SCAN+rVV10, optB88-vdW and RPBE are single points on those structures. optB88-vdW is close kin to rev-vdW-DF2, so their agreement shows little, and RPBE has no dispersion, so it binds large fragments too weakly. A star marks what is adsorbed. Each fragment is alone in its cell on a clean face, where a film that grows is crowded and rough. Energies are electronic, with no zero-point energy unless they say so. Against 9 binding energies of H, O and small molecules on Ru, Rh and Ir, derived from measurements, the mean absolute error was 0.33 eV (29% of the mean size) in rev-vdW-DF2, 0.49 (43%) in r²SCAN+rVV10, 0.33 (29%) in optB88-vdW and 0.29 (25%) in RPBE. In rev-vdW-DF2, all of them were too strong. RPBE's error is mostly that of NH₃ and two alkanes, which it binds too weakly or not at all. In rev-vdW-DF2, 7 differences between them of over 0.2 eV (0.61 on average) were 25% off, and 100% had the right sign. So rev-vdW-DF2 missed our pass mark (0.2 eV and 25%, with differences under 50% off and 85% right in sign). Trends between faces are barely tested. No measured case had a halogen, a precursor or a large ligand, or was on Mo or a compound. In all 26 whole reactions that were checked against tabulated enthalpies (of metal halides, carbonyls and RuO₄), all four methods put the way from the gaseous precursor to the film too far uphill, by a mean 1.6 to 1.9 eV a molecule (47% to 57% of the mean size). Their spread doesn't show this error, and how it's shared among the steps is unknown."], "members": [{"member": "TaSi₂(10-12)", "rev-vdW-DF2": 0.23, "r²SCAN+rVV10": 0.12, "optB88-vdW": 0.3, "RPBE": 0.34}, {"member": "ε-TaN(10-11)", "note": "TaHCp2* has a ring that lies on the slab, and holds its Ta by only one carbon, so it's well on the way to splitting.", "rev-vdW-DF2": -0.6, "r²SCAN+rVV10": -0.52, "optB88-vdW": -0.51, "RPBE": -0.61}], "agreement": {"margin": 0.05, "all methods but RPBE": {"on_each_member's_sign": {"agree": 2, "disagree": 0}, "on_each_pair's_order": {"agree": 1, "disagree": 0}}, "all methods": {"on_each_member's_sign": {"agree": 2, "disagree": 0}, "on_each_pair's_order": {"agree": 1, "disagree": 0}}, "r²SCAN+rVV10 against rev-vdW-DF2": {"on_each_member's_sign": {"agree": 2, "disagree": 0}, "on_each_pair's_order": {"agree": 1, "disagree": 0}, "mean_difference": -0.015, "mean_absolute_difference_as_percent_of_the_mean_size": 22.9, "mean_absolute_difference_in_changes_between_members_as_percent_of_their_mean_size": 22.9}, "optB88-vdW against rev-vdW-DF2": {"on_each_member's_sign": {"agree": 2, "disagree": 0}, "on_each_pair's_order": {"agree": 1, "disagree": 0}, "mean_difference": 0.08, "mean_absolute_difference_as_percent_of_the_mean_size": 19.3, "mean_absolute_difference_in_changes_between_members_as_percent_of_their_mean_size": 2.4}, "RPBE against rev-vdW-DF2": {"on_each_member's_sign": {"agree": 2, "disagree": 0}, "on_each_pair's_order": {"agree": 1, "disagree": 0}, "mean_difference": 0.05, "mean_absolute_difference_as_percent_of_the_mean_size": 14.5, "mean_absolute_difference_in_changes_between_members_as_percent_of_their_mean_size": 14.5}}}, {"quantity": "the barrier, as the rise from the reactants to the highest of them, the top and the products, in eV", "methods_and_checks": ["Plane-wave PAW DFT. rev-vdW-DF2 made the structures and vibrations, from starts that learned potentials proposed, and r²SCAN+rVV10, optB88-vdW and RPBE are single points on those structures. optB88-vdW is close kin to rev-vdW-DF2, so their agreement shows little, and RPBE has no dispersion, so it binds large fragments too weakly. A star marks what is adsorbed. Each fragment is alone in its cell on a clean face, where a film that grows is crowded and rough. Energies are electronic, with no zero-point energy unless they say so. Against 15 barriers of small molecules on Ru, Rh, Ir and NiAl, derived from measurements (three are those of functionals that match molecular beams, one of them RPBE), the mean absolute error was 0.41 eV (46% of the mean size) in rev-vdW-DF2, 0.50 (55%) in r²SCAN+rVV10, 0.35 (39%) in optB88-vdW and 0.16 (18%) in RPBE. On average rev-vdW-DF2 put the 7 from the gas 0.56 eV (77%) too low, the 5 splittings on the surface 0.29 eV (31%) too low and the 3 recombinations 0.28 eV (22%) too high. In rev-vdW-DF2, 29 differences between them of over 0.2 eV (0.87 on average) were 58% off, and 86% had the right sign. So rev-vdW-DF2 missed our pass mark (0.2 eV and 25%, with differences under 50% off and 85% right in sign). RPBE met it. Trends between faces are barely tested. No measured case had a halogen, a precursor or a large ligand, or was on Mo or a silicide. In all 26 whole reactions that were checked against tabulated enthalpies (of metal halides, carbonyls and RuO₄), all four methods put the way from the gaseous precursor to the film too far uphill, by a mean 1.6 to 1.9 eV a molecule (47% to 57% of the mean size). Their spread doesn't show this error, and how it's shared among the steps is unknown."], "members": [{"member": "TaSi₂(10-12)", "rev-vdW-DF2": 0.93, "r²SCAN+rVV10": 0.88, "optB88-vdW": 1.05, "RPBE": 1.35}, {"member": "ε-TaN(10-11)", "note": "TaHCp2* has a ring that lies on the slab, and holds its Ta by only one carbon, so it's well on the way to splitting.", "rev-vdW-DF2": 0.48, "r²SCAN+rVV10": 0.51, "optB88-vdW": 0.5, "RPBE": 0.5}], "agreement": {"margin": 0.05, "all methods but RPBE": {"on_each_member's_sign": {"agree": 2, "disagree": 0}, "on_each_pair's_order": {"agree": 1, "disagree": 0}}, "all methods": {"on_each_member's_sign": {"agree": 2, "disagree": 0}, "on_each_pair's_order": {"agree": 1, "disagree": 0}}, "r²SCAN+rVV10 against rev-vdW-DF2": {"on_each_member's_sign": {"agree": 2, "disagree": 0}, "on_each_pair's_order": {"agree": 1, "disagree": 0}, "mean_difference": -0.01, "mean_absolute_difference_as_percent_of_the_mean_size": 5.7, "mean_absolute_difference_in_changes_between_members_as_percent_of_their_mean_size": 17.8}, "optB88-vdW against rev-vdW-DF2": {"on_each_member's_sign": {"agree": 2, "disagree": 0}, "on_each_pair's_order": {"agree": 1, "disagree": 0}, "mean_difference": 0.07, "mean_absolute_difference_as_percent_of_the_mean_size": 9.9, "mean_absolute_difference_in_changes_between_members_as_percent_of_their_mean_size": 22.2}, "RPBE against rev-vdW-DF2": {"on_each_member's_sign": {"agree": 2, "disagree": 0}, "on_each_pair's_order": {"agree": 1, "disagree": 0}, "mean_difference": 0.22, "mean_absolute_difference_as_percent_of_the_mean_size": 31.2, "mean_absolute_difference_in_changes_between_members_as_percent_of_their_mean_size": 88.9}}}]}